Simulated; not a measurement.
{"formula": "BaNi3V2O8(OH)2", "space_group": "R-3m", "property": "Bader charges", "method": {"name": "r²SCAN+U (U = 2.4 eV on Ni and 1 eV on V), with Bader's analysis of the density", "program": "our DFT code", "known_error": "In our tests on over 100 crystals, our DFT code's and VASP's mean charges of an element differed by 0.01 e in the median, and by about 0.3 e at most, in perchlorates, where our DFT code's match a calculation with all the electrons."}, "notes": ["Sites are numbered by element in the order of the structure's list, and are given only where an element's atoms differ by 0.05 e or more.", "A Bader charge is not an oxidation state: in a salt it's usually smaller, and in an alloy it also counts how the atoms share the space.", "Our own script averages the atoms' charges, and gives any maximum of the density on a bond between two like atoms of a non-metal or metalloid to those atoms.", "The remaining notes are on the crystal's structure and ground state.", "In our tests on oxides of divalent Mn or Ni, the gap in r²SCAN with a U was mostly too narrow, by up to 1.8 eV.", "r²SCAN+U can choose the wrong magnetic order, or give one to a crystal that really has none."], "values": {"mean_charges_e": {"Ba": 1.7, "Ni": 1.38, "V": 2.27, "O": -1.16, "H": 0.64}, "charges_of_unlike_sites_e": {"O1": -1.28, "O2": -1.06, "O3": -1.16}, "mean_basin_volumes_Å3": {"Ba": 25.6, "Ni": 8.5, "V": 7.5, "O": 14.0, "H": 1.4}}, "structure": {"cell": {"a": 5.868, "c": 20.981}, "sites": [["Ba", "3a", 0, 0, 0], ["Ni", "9d", 0.5, 0, 0.5], ["V", "6c", 0, 0, 0.4153], ["O", "6c", 0, 0, 0.2123], ["O", "6c", 0, 0, 0.336], ["O", "18h", 0.1632, 0.8368, 0.5593], ["H", "6c", 0, 0, 0.2592]], "relaxed_in": "r²SCAN+U (U = 2.4 eV on Ni and 1 eV on V)", "starting_structure": "a calculated one from the Materials Project"}, "ground_state": {"method": "r²SCAN+U", "program": "our DFT code", "energy_above_hull_meV_per_atom": 0, "magnetic_order": "antiferromagnetic"}, "notes_on_the_results": {"notes": ["The remaining notes are on the crystal's structure and ground state.", "The crystal's relaxation began in space group C2/m with 18 atoms in the primitive cell, and ended within 0.03 Å of the higher symmetry of space group R-3m."]}, "run_times": {"this_property": ["Our DFT code, r²SCAN+U single point with Bader charges (36 atoms, 96 k-points, spin-polarised): 3.0 min on 16 vCPUs (AMD EPYC)."]}}